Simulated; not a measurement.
{"formula": "CdP4", "space_group": "P2_1/c", "property": "point defect", "of": {"defect": "O on P's site", "site": ["P", "4e", 0.2623, 0.2104, 0.7519]}, "method": {"name": "HSE06 supercell at one k-point, with the atoms held where r²SCAN left them after a search in PBEsol, and corrected for its size", "program": "VASP 6.6.1, with our DFT code for the band gap and the permittivities, our DFT code for the step to the valence-band top, and pydefect 0.10.1 for the correction", "known_error": "Twenty donors' levels were 0.13 eV from measured ones on average, but the eight deeper than 0.1 eV were 0.3 off and the worst 1.2. Any check of this hybrid's levels against measurement, here or in the notes, used r²SCAN's step from the supercell's highest filled level to the valence-band top. None was repeated with the hybrid's own step, which is used here. That step is calculated in our DFT code, and is taken to be the same in VASP."}, "notes": ["Charges from +1 to −1 were calculated, in a supercell of 50 atoms whose images lie 10.0 Å apart. There, at one mean-value k-point, away from Γ, VASP relaxed twelve defect structures with PBEsol, and then, with r²SCAN, the best at each charge that the defect held. A relaxation stops, often at its first step in the second functional, once it is predicted to gain under 4 meV more in the first or 8 meV in the second, and that gain is counted. One that runs out of steps may have up to 50 meV left. The size correction (after Kumagai and Oba) uses a static permittivity of 16 to 26 by axis. Of two sites it is on the one that is lowest at a charge of +1, by 1.26 eV in PBEsol. Its other charges were started only there, and on another site its levels may differ.", "Only the nearest neighbours are listed, so longer bonds may be left out."], "structure": {"cell": {"a": 5.289, "b": 5.176, "c": 7.66, "beta": 99.41}, "sites": [["Cd", "2a", 0, 0, 0], ["P", "4e", 0.2623, 0.2104, 0.7519], ["P", "4e", 0.3995, 0.602, 0.1003]], "relaxed_in": "r²SCAN", "starting_structure": "a measured one from the Crystallography Open Database"}, "values": {"host_band_gap_eV": 1.03, "stable_charges": [1, -1], "transition_levels": [{"charges": "+1/-1", "above_valence_band_eV": 0.34, "below_conduction_band_eV": 0.69}]}, "ground_state": {"method": "r²SCAN", "program": "our DFT code", "energy_above_hull_meV_per_atom": 0, "magnetic_order": "none"}, "notes_on_the_results": {"notes": ["VASP then ran HSE06 on two of the defect's structures and on the perfect cell, with the atoms held. Those are the states that were stable in r²SCAN or might become so, and the hybrid hasn't tested any other charge. The valence-band top is the perfect cell's highest level, moved by HSE06's own step from its k-point to the true top, and the gap of 1.0 eV is HSE06's by our DFT code. The step from the perfect cell's highest filled level to the valence-band top is 0.34 eV, by two HSE06 runs in our DFT code on r²SCAN's structures: the perfect supercell at its one k-point, and the crystal's own cell on a k-mesh. Having only one k-point shifts that level, usually downwards through the exact exchange, and counting the step from it cancels that error.", "As the Fermi level rises through the gap, the defect's charge goes from +1 to −1. (+1/−1) lies 0.34 eV above the valence-band top and 0.69 eV below the conduction-band bottom. It takes more than one electron at once (negative U), and there the charge 0 lies 0.33 eV higher by a hydrogen-like estimate.", "Counting from the valence-band top, the study from r²SCAN's energies, in the same gap, has (+1/−1) at 0.27 eV.", "At a charge of +1, it has 2 P at 1.68 Å, where P had 2 P at 2.18 Å and 1 Cd at 2.65 Å (of which 1 Cd is now 3.15 Å away), and lies 0.7 Å off the site. At a charge of −1, it has 1 P at 1.55 Å and 1 Cd at 2.38 Å, where P had 2 P at 2.18 Å and 1 Cd at 2.65 Å (of which 1 P is now 2.96 Å away), and lies 1.0 Å off the site.", "The remaining notes are on the crystal's structure and ground state.", "At its size, the gap in r²SCAN is typically 20 to 40% too narrow, by our tests, and can be under half the real one."]}, "run_times": {"this_property": ["Our DFT code, r²SCAN single point (10 atoms, 48 k-points): 8 s on 4 vCPUs (AMD EPYC).", "Our DFT code, HSE06 single point with band energies (10 atoms, 72 k-points, bands at 5 k-points): 91 s on 16 vCPUs (AMD EPYC).", "Our DFT code, r²SCAN single point with band energies (10 atoms, 90 k-points, bands at 4 k-points): 10 s on 4 vCPUs (AMD EPYC).", "Our DFT code, r²SCAN DFPT Γ-point phonons, permittivity and Born charges with their ground state (10 atoms, 120 k-points, 486-point k-mesh for the density and further k-points of its own for the field's response): 78 s on 16 vCPUs (AMD EPYC).", "Our DFT code, r²SCAN DFPT Γ-point phonons with their ground state (10 atoms, 420 k-points): 64 s on 16 vCPUs (AMD EPYC).", "pydefect, finite-size charge corrections, 13 runs: 2 s each on 4 vCPUs, summing to 26 s.", "Our DFT code, HSE06 single point of the perfect supercell for the step to the valence-band top (50 atoms, 1 k-point): 68 s on 16 vCPUs (Intel Xeon).", "Our DFT code, HSE06 single point with band edges for the step to the valence-band top (10 atoms, 100 k-points): 11 s on 16 vCPUs (Intel Xeon).", "Its runs, timed or not, include those on the perfect crystal, and the semilocal search for the defect's structures."]}}